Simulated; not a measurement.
{"formula": "Ag2ScSn3Te6", "space_group": "C2/m", "property": "Bader charges", "method": {"name": "r²SCAN+rVV10, with Bader's analysis of the density", "program": "our DFT code", "known_error": "In our tests on over 100 crystals, our DFT code's and VASP's mean charges of an element differed by 0.01 e in the median, and by about 0.3 e at most, in perchlorates, where our DFT code's match a calculation with all the electrons."}, "notes": ["A Bader charge is not an oxidation state: in a salt it's usually smaller, and in an alloy it also counts how the atoms share the space.", "Our own script averages the atoms' charges, and gives any maximum of the density on a bond between two like atoms of a non-metal or metalloid to those atoms.", "Electrons between the atoms, as in an electride, count as an atom's unless the density has a maximum there.", "The values leave out spin–orbit coupling."], "structure": {"cell": {"a": 7.477, "b": 12.966, "c": 7.481, "beta": 109.53}, "sites": [["Ag", "4g", 0, 0.3295, 0], ["Sc", "2a", 0, 0, 0], ["Sn", "2d", 0, 0.5, 0.5], ["Sn", "4h", 0, 0.1612, 0.5], ["Te", "4i", 0.2491, 0, 0.7633], ["Te", "8j", 0.2414, 0.1623, 0.2316]], "relaxed_in": "r²SCAN+rVV10", "starting_structure": "a calculated one from the Alexandria database"}, "values": {"mean_charges_e": {"Ag": 0.24, "Sc": 1.66, "Sn": 0.73, "Te": -0.72}, "mean_basin_volumes_Å3": {"Ag": 20.9, "Sc": 12.2, "Sn": 24.5, "Te": 35.7}}, "ground_state": {"method": "r²SCAN+rVV10", "program": "our DFT code", "energy_above_hull_meV_per_atom": 38, "magnetic_order": "none"}, "run_times": {"this_property": ["Our DFT code, r²SCAN+rVV10 single point with Bader charges (12 atoms, 288 k-points): 31 s on 16 vCPUs (AMD EPYC)."]}}